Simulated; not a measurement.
{"formula": "Zr2Pd9Bi", "space_group": "P4/mmm", "property": "relaxed structure and formation energy", "method": {"name": "r²SCAN", "program": "our DFT code", "known_error": "On alloys and other crystals with few anions or none in our tests, it missed measured formation enthalpies by 0.05 eV per atom and volumes by 1.5% on average. Its competing phases and elements may have used any of our builds. Put on one zero, their energies agreed within 0.13 meV per atom in nine of ten, but about one magnetic run in fifty ended in another state."}, "notes": ["A learned potential took the relaxation's first steps, and DFT finished it. No distortion of lower symmetry was looked for, except any that an order of spins or orbitals brings, so the crystal may be unstable against one.", "The values with spin–orbit coupling rest on a further run, with no atom moved. All the others leave it out. In our tests on six compounds, our DFT code and VASP differed by 0.01 eV per atom on average in the coupling's effect on the formation energy.", "The hull is built from a list of measured and predicted phases of these elements, in the same method. Most of those were relaxed by a learned potential and then loosely by DFT, which in a few left the potential's cell as it was.", "In our tests the cohesive energies of 22 transition metals missed by 0.4 eV per atom on average, and a compound carries its elements' errors in proportion.", "Without spin–orbit coupling, which lowers free atoms of Tl, Pb, Bi and Po, the cohesive energy is too high.", "The states at the Fermi level are averaged over about 0.1 eV.", "A label such as Pd1 counts that element's sites, in the structure's order.", "The formation energy is relative to ω-Zr (lower in r²SCAN than its usual form), fcc Pd (ferromagnetic in r²SCAN, unlike the real metal; the moments lower that metal by about 10 meV per Pd atom) and rhombohedral Bi.", "Our list of phases has no other structure of this formula, so none was compared."], "values": {"formation_energy_eV_per_atom": -0.636, "energy_above_hull_meV_per_atom": 9, "cohesive_energy_eV_per_atom": 4.85, "band_gap_eV": 0.0, "states_at_fermi_level_per_eV_per_atom": 0.32, "unenhanced_sommerfeld_coefficient_mJ_per_K2_per_mol_of_atoms": 0.75, "density_g_per_cm3": 11.37, "volume_Å3_per_atom": 16.42, "magnetic_order": "none", "formation_energy_with_spin_orbit_eV_per_atom": -0.622, "band_gap_with_spin_orbit_eV": 0.0, "states_at_fermi_level_with_spin_orbit_per_eV_per_atom": 0.26, "dimensions_of_bonding": 3, "is_polar": false, "nearest_neighbours_Å": {"Zr–Pd": 2.79, "Pd–Pd": 2.8, "Pd–Bi": 2.84}, "neighbours": {"Zr": "12 Pd (4 at 2.79, 4 at 2.83 and 4 at 2.84 Å) [cuboctahedron]", "Pd1": "4 Bi at 2.84 Å and 8 Pd at 2.95 Å [cuboctahedron]", "Pd2": "8 Pd (4 at 2.82 and 4 at 2.84 Å) and 4 Zr at 2.83 Å [cuboctahedron]", "Pd3": "8 Pd (4 at 2.80 and 4 at 2.82 Å) and 4 Zr at 2.84 Å [cuboctahedron]", "Pd4": "2 Zr at 2.79 Å, 8 Pd (2 at 2.80, 4 at 2.84 and 2 at 2.95 Å) and 2 Bi at 2.95 Å [cuboctahedron]", "Bi": "12 Pd (4 at 2.84 and 8 at 2.95 Å) [cuboctahedron]"}, "shortest_distances_of_other_pairs_Å": {"Zr–Zr": 3.99}, "lowest_mixture_of_other_formulas": [{"formula": "ZrPd3", "space_group": "P6_3/mmc", "share_of_atoms": 0.583, "formation_energy_eV_per_atom": -0.847, "structure_is_from": "the Materials Project"}, {"formula": "Pd5Bi2", "space_group": "C2/m", "share_of_atoms": 0.292, "formation_energy_eV_per_atom": -0.256, "structure_is_from": "the Materials Project"}, {"formula": "ZrPd5", "space_group": "Cmmm", "share_of_atoms": 0.125, "formation_energy_eV_per_atom": -0.617, "structure_is_by_analogy": true}], "energy_above_that_mixture_meV_per_atom": 9}, "structure": {"cell": {"a": 4.023, "c": 12.175}, "sites": [["Zr", "2g", 0, 0, 0.3362], ["Pd", "1c", 0.5, 0.5, 0], ["Pd", "2e", 0, 0.5, 0.5], ["Pd", "2h", 0.5, 0.5, 0.3377], ["Pd", "4i", 0, 0.5, 0.1777], ["Bi", "1a", 0, 0, 0]], "relaxed_in": "r²SCAN", "before_relaxation": {"source": "a calculated one from the Alexandria database", "space_group": "P4/mmm", "cell": {"a": 4.061, "c": 12.277}, "sites": [["Zr", "2g", 0, 0, 0.3364], ["Pd", "1c", 0.5, 0.5, 0], ["Pd", "2e", 0, 0.5, 0.5], ["Pd", "2h", 0.5, 0.5, 0.337], ["Pd", "4i", 0, 0.5, 0.1769], ["Bi", "1a", 0, 0, 0]]}}, "notes_on_the_results": {"notes": ["The relaxed crystal is itself among the listed phases, one from Alexandria.", "No lower state came from starting with parallel spins."]}, "run_times": {"relaxation_and_ground_state": ["The learned potential PET-MAD, first guess at the structure, which DFT may not use (12 atoms): 9 s on 4 vCPUs (AMD EPYC).", "Our DFT code, r²SCAN single point, 5 runs (12 atoms): from 7 s (50 k-points, spin-polarised) to 22 s (432 k-points) on 4 vCPUs (AMD EPYC), summing to 74 s.", "Our DFT code, r²SCAN relaxation (12 atoms, 243 k-points, 6 steps): 8 s on 16 vCPUs (AMD EPYC).", "Our DFT code, r²SCAN single point with band energies (12 atoms, 256 k-points, bands at 115 k-points): 16 s on 16 vCPUs (AMD EPYC).", "Our DFT code, r²SCAN single point with density of states (12 atoms, 147 k-points, 1,176-point k-mesh for the density of states): 12 s on 16 vCPUs (AMD EPYC).", "Our DFT code, r²SCAN+SOC single point with density of states (12 atoms, 147 k-points, 1,176-point k-mesh for the density of states): 33 s on 16 vCPUs (AMD EPYC).", "Together these used 24 vCPU-minutes."]}}